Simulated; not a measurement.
{"formula": "NaInAs2O7", "space_group": "C2/c", "property": "spin–orbit splittings at the band edges", "method": {"name": "r²SCAN with spin–orbit coupling", "program": "dft", "known_error": "In our tests on 11 semiconductors with no atom heavier than tellurium, r²SCAN's split-off energies were typically 5% under the measured ones (in Carrier and Wei, arXiv:cond-mat/0403409), while its gaps are usually too narrow, and its spin splittings have had only one test against measurement (Sakano et al., arXiv:1205.3005)."}, "notes": ["The bands, and so the gap, were made self-consistent with spin–orbit coupling, with no atom moved.", "The crystal has an inversion, which with time reversal keeps every level twofold, so no band's spins are split.", "Coordinates of k are in the reciprocal axes of the conventional cell.", "The remaining notes are on the crystal's structure and ground state.", "The gap in r²SCAN is typically 20 to 30% too narrow, by our tests."], "structure": {"cell": {"a": 10.313, "b": 8.715, "c": 13.946, "beta": 110.05}, "sites": [["Na", "8f", 0.0984, 0.1402, 0.1214], ["In", "8f", 0.1378, 0.2649, 0.6397], ["As", "8f", 0.1232, 0.4575, 0.4235], ["As", "8f", 0.1687, 0.0767, 0.8657], ["O", "8f", 0.0242, 0.0921, 0.8947], ["O", "8f", 0.0231, 0.4631, 0.6498], ["O", "8f", 0.0921, 0.2963, 0.478], ["O", "8f", 0.1756, 0.0963, 0.3157], ["O", "8f", 0.1923, 0.4025, 0.0197], ["O", "8f", 0.195, 0.2269, 0.8008], ["O", "8f", 0.2434, 0.4342, 0.3698]], "relaxed_in": "r²SCAN", "starting_structure": "a measured one from the Crystallography Open Database"}, "values": {"r²SCAN_gap_without_the_coupling_eV": 3.42, "r²SCAN_gap_with_the_coupling_eV": 3.42, "valence_top_at": "near k = (0, 0.42, 0)", "conduction_bottom_at": "Γ", "valence_spin_splitting_meV": 0, "valence_spin_splitting_coefficient_α_eV_Å": 0, "conduction_spin_splitting_meV": 0, "conduction_spin_splitting_coefficient_α_eV_Å": 0}, "ground_state": {"method": "r²SCAN", "program": "dft", "energy_above_hull_meV_per_atom": 0, "magnetic_order": "none"}, "notes_on_the_results": {"notes": ["Without the coupling, neither edge is a threefold level that lies clear of the other bands, so no split-off energy is given."]}, "run_times": {"this_property": ["r²SCAN+SOC single point with band energies (44 atoms, 24 k-points, with a search for the band edges over many further k-points): 40 s on 16 vCPUs (AMD EPYC)."]}}